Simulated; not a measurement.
{"material": "amorphous SiO₂/largely crystalline HfO₂ with an oxide layer of 50% Ba and 50% Th", "family": "dipole layers between amorphous silica and largely crystalline hafnia", "design": {"dopant": "Ba", "codopant": "Th", "share": 50}, "added_cations_1e14_per_cm2": {"Ba": 3.63, "Th": 3.63}, "method": "Learned potentials made this structure. NEP89 quenched the two films, and PET-MAD relaxed them, and then, with every mass set to 25 u, melted the middle of the stack at 5000 K, held it at 3200 K for 4.5 ps, cooled it to 1400 K in 9 ps and then to 100 K, and relaxed it. r²SCAN at 500 eV (PAW, Γ point, dipole correction) then relaxed it for up to 12 steps, towards 0.12 eV/Å. Atoms tagged 0 stayed where the potentials put them, and those tagged 2 moved as one body. The undoped stacks' and crystalline oxides' values were calculated beforehand in the DFT code, with the same PAW files. A threshold shift is the vacuum step of a blank, which is the same stack with a layer of HfO₂, less this stack's.", "check_against_measurements": "This method missed its check: for six elements, differences between mean shifts were 0.32 V off, where 0.25 was allowed and predicting no change gives 0.44. That supports a large change's direction, and not its size. The other quantities are unchecked. No measured shift was compared for Ba. No measured shift was compared for Th.", "limits": "There is no silicon channel, gate metal or fixed charge, and the layer was put at the interface by hand. The potentials have no explicit long-range electrostatics. PET-MAD's energies favour large dipoles more than r²SCAN's do, so it probably exaggerates differences between layers. The slab's free faces can set its gap. The melt's height is fixed by an assumed volume for each oxide, which the added thickness mostly repeats.", "note": "This is one small glass. Its step scatters from glass to glass by 0.6 to 1.2 V, depending on the layer, so only the mean of many is a prediction. A state's shares are as the DFT code divides it among the atoms, and another division would give other shares.", "zero_of_the_shifts": "The blank only adds HfO₂ to HfO₂, which should shift nothing, yet its vacuum step lies 0.26 ± 0.05 V from that of the stack with no layer, for an unknown cause. So the zero of these shifts is unsure by about that much, and those from the blank were mostly more negative than the measured ones.", "threshold_shift_of_all_cells_V": {"mean": -1.018, "standard_error": 0.074, "cells": 128, "mean_from_the_stack_with_no_layer": -0.753}, "r2SCAN": {"vacuum_step_hafnia_less_silica_eV": -0.549, "slab_gap_eV": 4.17, "highest_filled_state_shares": {"Si": 0.01, "O": 0.92, "Hf": 0.02, "Ba": 0.03, "Th": 0.02}, "lowest_empty_state_shares": {"Si": 0.03, "O": 0.5, "Hf": 0.11, "Ba": 0.12, "Th": 0.25}, "threshold_shift_V": -1.051, "largest_force_left_eV_per_angstrom": 0.433, "dopants": {"Ba": {"effective_coordination_number": 5.3, "oxygen_bond_angstrom": 2.687, "share_of_its_oxygens_on_Si": 0.67, "share_of_its_oxygens_on_Hf": 0.4}, "Th": {"effective_coordination_number": 5.87, "oxygen_bond_angstrom": 2.338, "share_of_its_oxygens_on_Si": 0.27, "share_of_its_oxygens_on_Hf": 0.77}}, "Si_O_Si_bridges": 42, "oxygens_on_one_Si": 12, "O_O_bonds": 0}, "structure_from_the_learned_potentials": {"cell_angstrom": [10.5, 10.5, 29.0], "elements": "Si Si Si Si O Si O O O O O O O O Si O Si O O O O Si Si O Si O Si Si O Si O Si O O Si O O Si Si O Si O O O Si O Si O O O O O O O O Si O O O Si O O O O O O Si O O O Si O O O O Hf Hf Hf O O Hf O Hf O Hf O O Hf O O Hf Hf O O Hf Hf O O Hf Hf O O O O Hf O O Hf O Hf O O Hf O O O O O O O Hf O O O O Hf Hf O O O O O Hf Hf O O O O O O O O Hf Hf O O O Ba Th Ba O O O O Ba O O Ba O O Th Th Th O", "tags": "10110101010010101001100110010000001010010001110011011111001011010101111012222222211112211112212111111122111221212121221211121121221112221212222211111111111111111111", "positions_angstrom": [[3.349, 10.356, 11.687], [0.029, 0.477, 6.005], [1.519, 4.3, 13.718], [1.398, 1.108, 9.686], [0.359, 4.674, 5.366], [6.982, 2.77, 10.663], [9.82, 3.483, 7.388], [6.857, 9.156, 11.479], [0.684, 6.24, 7.575], [3.77, 9.458, 10.378], [0.181, 1.954, 5.353], [3.672, 9.9, 7.657], [10.116, 7.421, 9.908], [10.15, 7.222, 5.376], [4.472, 3.869, 9.296], [7.643, 7.976, 5.454], [10.317, 6.142, 8.928], [6.54, 6.491, 7.252], [8.519, 3.264, 5.085], [5.912, 10.386, 9.197], [1.308, 6.944, 11.895], [5.299, 6.483, 8.264], [2.772, 0.63, 7.055], [2.874, 5.172, 13.889], [7.108, 10.24, 10.344], [7.267, 3.893, 7.307], [9.726, 9.904, 8.526], [1.411, 3.881, 10.521], [4.418, 3.445, 7.756], [9.18, 8.419, 5.881], [9.658, 9.838, 5.205], [4.358, 3.107, 6.186], [4.987, 6.878, 5.174], [2.139, 1.494, 8.284], [9.026, 0.964, 16.037], [1.559, 10.446, 6.213], [2.464, 9.367, 12.632], [0.732, 6.16, 5.945], [6.57, 6.749, 5.664], [5.173, 7.935, 8.931], [3.713, 6.039, 5.836], [9.44, 8.628, 7.5], [3.912, 6.239, 7.44], [5.423, 2.83, 10.082], [4.594, 9.465, 8.992], [5.92, 5.708, 14.182], [8.556, 4.02, 8.262], [9.779, 0.637, 7.449], [0.326, 5.052, 14.538], [9.082, 6.266, 12.152], [2.232, 6.563, 5.444], [2.368, 0.961, 10.972], [5.272, 5.332, 9.43], [10.274, 8.675, 12.416], [7.254, 1.222, 11.052], [10.195, 7.231, 11.555], [7.074, 5.351, 5.014], [8.817, 5.601, 8.585], [6.907, 3.702, 11.955], [9.993, 3.36, 5.776], [0.63, 5.058, 9.8], [0.662, 2.512, 10.052], [3.708, 4.437, 5.488], [0.553, 10.228, 9.441], [3.584, 1.677, 6.097], [1.254, 4.04, 12.11], [7.146, 3.866, 5.682], [3.042, 3.912, 10.11], [1.334, 7.804, 14.426], [8.47, 9.984, 9.506], [1.331, 8.264, 12.897], [5.812, 2.971, 5.452], [9.676, 10.398, 18.543], [0.844, 6.67, 23.933], [7.847, 6.67, 23.926], [4.347, 0.051, 22.456], [6.096, 2.715, 23.556], [7.846, 0.053, 22.457], [6.096, 4.186, 22.163], [9.598, 6.714, 21.97], [9.595, 2.715, 23.563], [4.418, 4.923, 16.467], [7.841, 9.426, 18.393], [8.874, 2.275, 17.043], [0.767, 9.155, 18.092], [6.097, 6.714, 21.97], [9.597, 4.186, 22.172], [4.575, 9.242, 17.588], [9.315, 7.938, 17.867], [3.949, 0.145, 16.297], [6.262, 6.462, 15.914], [7.847, 5.301, 22.453], [7.842, 3.863, 23.983], [0.8, 8.037, 19.76], [0.847, 5.303, 22.459], [1.171, 4.313, 18.66], [7.638, 7.75, 15.078], [9.899, 5.298, 18.284], [4.428, 4.505, 18.428], [2.416, 1.434, 19.856], [4.262, 0.669, 20.276], [7.985, 2.587, 19.835], [2.593, 1.466, 21.974], [2.595, 9.439, 22.172], [9.588, 1.326, 19.912], [2.779, 8.608, 18.275], [0.981, 7.575, 16.807], [0.844, 0.053, 22.459], [6.098, 1.463, 21.973], [6.224, 6.942, 19.776], [2.592, 6.717, 21.975], [0.85, 0.26, 20.451], [4.346, 5.302, 22.454], [7.92, 5.492, 20.235], [4.348, 6.668, 23.929], [4.523, 7.77, 16.065], [9.595, 9.437, 22.167], [4.347, 3.86, 23.982], [4.583, 8.111, 19.798], [6.097, 9.435, 22.166], [6.147, 1.41, 19.816], [5.731, 2.972, 18.602], [0.914, 5.571, 20.354], [0.846, 1.42, 23.934], [1.569, 3.563, 16.861], [9.609, 6.768, 19.77], [2.596, 2.715, 23.559], [7.781, 0.151, 20.292], [7.845, 9.112, 23.984], [0.843, 9.113, 23.984], [7.924, 8.025, 19.984], [4.412, 5.576, 20.243], [2.764, 7.161, 19.843], [2.595, 7.965, 23.56], [4.347, 9.11, 23.983], [0.846, 3.863, 23.986], [3.005, 3.232, 19.173], [7.846, 1.42, 23.933], [8.058, 5.373, 16.15], [4.345, 1.418, 23.928], [2.596, 4.188, 22.17], [9.596, 1.466, 21.976], [6.096, 7.964, 23.556], [9.595, 7.964, 23.556], [8.133, 3.236, 9.605], [6.044, 0.047, 18.366], [8.064, 10.212, 16.475], [4.398, 3.204, 12.874], [7.941, 4.048, 18.156], [6.616, 6.6, 11.856], [0.113, 0.419, 16.002], [2.659, 5.818, 18.292], [4.446, 0.596, 12.571], [6.181, 5.62, 18.184], [8.54, 3.845, 13.921], [6.379, 8.076, 17.805], [1.908, 0.548, 18.122], [6.689, 10.127, 13.999], [0.51, 2.704, 19.618], [1.929, 2.778, 14.184], [2.764, 6.38, 15.824], [2.084, 1.514, 16.059], [9.649, 7.041, 15.636], [8.497, 1.415, 14.57]]}, "structure_after_r2SCAN": {"cell_angstrom": [10.5, 10.5, 29.0], "elements": "Si Si Si Si O Si O O O O O O O O Si O Si O O O O Si Si O Si O Si Si O Si O Si O O Si O O Si Si O Si O O O Si O Si O O O O O O O O Si O O O Si O O O O O O Si O O O Si O O O O Hf Hf Hf O O Hf O Hf O Hf O O Hf O O Hf Hf O O Hf Hf O O Hf Hf O O O O Hf O O Hf O Hf O O Hf O O O O O O O Hf O O O O Hf Hf O O O O O Hf Hf O O O O O O O O Hf Hf O O O Ba Th Ba O O O O Ba O O Ba O O Th Th Th O", "tags": "10110101010010101001100110010000001010010001110011011111001011010101111012222222211112211112212111111122111221212121221211121121221112221212222211111111111111111111", "positions_angstrom": [[3.5, 10.563, 11.655], [0.029, 0.477, 6.005], [2.009, 4.038, 13.504], [1.404, 1.111, 9.677], [0.359, 4.674, 5.366], [7.024, 2.728, 10.631], [9.82, 3.483, 7.388], [6.861, 9.096, 11.407], [0.684, 6.24, 7.575], [3.862, 9.575, 10.397], [0.181, 1.954, 5.353], [3.672, 9.9, 7.657], [10.089, 7.391, 9.931], [10.15, 7.222, 5.376], [4.513, 3.871, 9.296], [7.643, 7.976, 5.454], [10.325, 6.128, 8.926], [6.54, 6.491, 7.252], [8.519, 3.264, 5.085], [5.963, 10.377, 9.121], [1.674, 7.19, 11.516], [5.299, 6.483, 8.264], [2.772, 0.63, 7.055], [3.316, 4.975, 13.507], [7.111, 10.207, 10.308], [7.267, 3.893, 7.307], [9.726, 9.904, 8.526], [1.468, 3.854, 10.441], [4.418, 3.445, 7.756], [9.18, 8.419, 5.881], [9.658, 9.838, 5.205], [4.358, 3.107, 6.186], [4.987, 6.878, 5.174], [2.139, 1.494, 8.284], [9.555, 0.513, 15.719], [1.559, 10.446, 6.213], [2.599, 9.639, 12.681], [0.732, 6.16, 5.945], [6.57, 6.749, 5.664], [5.147, 7.943, 8.906], [3.713, 6.039, 5.836], [9.44, 8.628, 7.5], [3.912, 6.239, 7.44], [5.486, 2.848, 10.068], [4.619, 9.482, 8.978], [6.089, 5.562, 13.758], [8.556, 4.02, 8.262], [9.779, 0.637, 7.449], [0.951, 4.748, 14.54], [9.622, 6.175, 12.316], [2.232, 6.563, 5.444], [2.421, 1.044, 10.918], [5.319, 5.33, 9.415], [10.544, 8.613, 12.458], [7.289, 1.181, 11.01], [10.512, 7.22, 11.512], [7.074, 5.351, 5.014], [8.817, 5.601, 8.585], [7.176, 3.652, 11.915], [9.993, 3.36, 5.776], [0.628, 5.049, 9.795], [0.638, 2.507, 10.02], [3.708, 4.437, 5.488], [0.563, 10.222, 9.441], [3.584, 1.677, 6.097], [1.279, 4.001, 12.028], [7.146, 3.866, 5.682], [3.041, 3.922, 9.982], [1.9, 7.602, 14.09], [8.494, 9.951, 9.509], [1.676, 8.335, 12.712], [5.812, 2.971, 5.452], [10.249, 9.725, 18.027], [1.417, 6.059, 23.326], [8.42, 6.059, 23.318], [4.92, -0.56, 21.848], [6.669, 2.105, 22.948], [8.419, -0.558, 21.85], [6.669, 3.575, 21.556], [10.171, 6.104, 21.363], [10.168, 2.104, 22.955], [4.962, 4.566, 15.915], [8.416, 8.823, 17.928], [9.559, 1.555, 17.019], [1.424, 8.678, 17.764], [6.67, 6.103, 21.363], [10.17, 3.575, 21.564], [5.138, 8.835, 17.198], [9.674, 7.196, 17.4], [4.689, -0.288, 15.799], [6.7, 6.055, 15.513], [8.42, 4.69, 21.845], [8.415, 3.252, 23.376], [1.384, 7.396, 19.287], [1.42, 4.692, 21.851], [1.749, 3.675, 18.073], [7.991, 7.351, 14.605], [10.468, 4.621, 17.703], [4.927, 3.936, 17.841], [2.996, 0.878, 19.251], [4.844, 0.049, 19.609], [8.489, 2.092, 19.344], [3.166, 0.856, 21.366], [3.168, 8.828, 21.564], [10.114, 0.826, 19.226], [3.388, 7.931, 17.692], [1.382, 7.233, 16.371], [1.417, -0.558, 21.851], [6.671, 0.852, 21.365], [6.745, 6.41, 19.259], [3.165, 6.106, 21.367], [1.44, -0.366, 19.796], [4.919, 4.691, 21.847], [8.484, 4.904, 19.614], [4.921, 6.057, 23.321], [5.088, 7.513, 15.589], [10.168, 8.827, 21.559], [4.92, 3.25, 23.374], [5.111, 7.565, 19.362], [6.67, 8.824, 21.559], [6.729, 0.906, 19.232], [6.279, 2.426, 17.931], [1.491, 4.928, 19.756], [1.418, 0.81, 23.326], [2.496, 2.721, 16.472], [10.162, 6.147, 19.186], [3.169, 2.104, 22.951], [8.355, -0.387, 19.696], [8.418, 8.501, 23.376], [1.416, 8.502, 23.376], [8.452, 7.463, 19.538], [4.953, 5.007, 19.65], [3.329, 6.526, 19.308], [3.168, 7.354, 22.952], [4.92, 8.499, 23.375], [1.419, 3.252, 23.378], [3.612, 2.734, 18.829], [8.419, 0.809, 23.325], [8.463, 4.858, 15.54], [4.918, 0.808, 23.32], [3.169, 3.577, 21.562], [10.168, 0.855, 21.369], [6.669, 7.353, 22.948], [10.168, 7.353, 22.949], [8.187, 3.18, 9.569], [6.715, -0.431, 17.768], [8.741, 9.621, 15.98], [5.203, 3.241, 13.581], [8.439, 3.548, 17.605], [7.034, 6.52, 11.763], [0.606, 0.146, 15.359], [3.158, 5.235, 17.705], [4.588, 0.759, 12.565], [6.684, 5.092, 17.66], [9.367, 3.361, 13.253], [6.852, 7.568, 17.353], [2.59, -0.075, 17.49], [6.893, 9.847, 13.977], [1.151, 2.099, 19.112], [2.434, 2.508, 13.769], [3.247, 6.239, 15.446], [2.71, 0.842, 15.32], [10.029, 6.674, 15.125], [8.76, 1.265, 14.52]]}, "run_times": ["melt and quench of 2 cells with the learned potential PET-MAD, 64 runs (164 atoms): 2,105 to 6,146 s each on 4 vCPUs (AMD EPYC, Intel Xeon).", "r²SCAN relaxation, 128 runs (164 atoms): 163 to 2,644 s each on 16 vCPUs (AMD EPYC, Intel Xeon).", "HSE06 single point, 4 runs (164 atoms): 470 to 730 s each on 16 vCPUs (AMD EPYC, Intel Xeon)."]}